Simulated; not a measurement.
{"formula": "Cs2LiYCl6", "space_group": "Fm-3m", "property": "Seebeck coefficient against doping and temperature", "of": {"carriers": "holes"}, "method": {"name": "Boltzmann equation at a constant relaxation time, on HSE06's bands with spin–orbit coupling, as our own script fitted them to its levels and r²SCAN's", "program": "The DFT code and BoltzTraP2 26.3.1", "known_error": "In our only tests with gaps over 1 eV in r²SCAN, on three oxides and TiCoSb, whose gaps reach 2.2 eV, it fell short of all 14 measured coefficients, typically by a third."}, "notes": ["BoltzTraP2 interpolated the bands from 38 k-points that symmetry leaves distinct, and misses further points near the edges by about 1 meV.", "Each mass is that of one parabolic band with as many holes and the same conductivity or Seebeck coefficient.", "While one sign of carrier conducts, the coefficient depends on how the relaxation time changes with energy, and not on its length. The second set of values has scattering in proportion to the density of states, which in doped crystals missed measurements by more, nearly always falling short, and sometimes had the wrong sign.", "Doping only moves the Fermi level in the static crystal's bands, which is crude at 10²¹ per cm³. Phonon drag and polarons are left out, and whether the crystal can be so doped or so heated isn't calculated.", "The remaining notes are on the crystal's structure and ground state.", "The gap of a halide in r²SCAN+rVV10 is typically 25 to 35% too narrow, by our tests."], "caution": "Some of these results are doubtful; see the notes after them.", "values": {"net_doping_per_cm3": [1e+18, 1e+19, 1e+20, 1e+21], "seebeck_coefficient_microvolt_per_K": {"300 K": [722, 524, 328, 141], "600 K": [789, 591, 393, 196], "900 K": [828, 630, 431, 234]}, "seebeck_coefficient_with_scattering_by_density_of_states_microvolt_per_K": {"300 K": [655, 458, 270, 119], "600 K": [752, 554, 356, 165], "900 K": [792, 593, 395, 199]}, "conductivity_over_relaxation_time_1e18_per_ohm_m_s": {"300 K": [0.014, 0.14, 1.3, 13], "600 K": [0.012, 0.12, 1.2, 11], "900 K": [0.0099, 0.099, 0.99, 9.4]}, "fermi_level_below_the_valence_band_top_eV": {"300 K": [-0.15, -0.09, -0.02, 0.05], "600 K": [-0.35, -0.23, -0.11, 0.02], "900 K": [-0.58, -0.4, -0.22, -0.03]}, "conductivity_mass_in_electron_masses": {"300 K": [2.1, 2.1, 2.1, 2.2], "600 K": [2.4, 2.4, 2.4, 2.5], "900 K": [2.8, 2.8, 2.9, 3.0]}, "seebeck_mass_in_electron_masses": {"300 K": [5.9, 5.9, 5.9, 5.6], "600 K": [4.9, 4.9, 4.9, 4.7], "900 K": [4.4, 4.4, 4.4, 4.3]}, "highest_power_factor_over_relaxation_time_1e10_W_per_m_K2_s": {"300 K": 26, "600 K": 43, "900 K": 52}, "doping_at_that_power_factor_per_cm3": {"300 K": 8e+20, "600 K": 1e+21, "900 K": 1e+21}, "seebeck_coefficient_at_that_power_factor_microvolt_per_K": {"300 K": 159, "600 K": 196, "900 K": 234}, "gap_of_these_bands_eV": 6.29}, "structure": {"cell": {"a": 10.387}, "sites": [["Cs", "8c", 0.25, 0.25, 0.25], ["Li", "4a", 0, 0, 0], ["Y", "4b", 0.5, 0.5, 0.5], ["Cl", "24e", 0.2474, 0, 0]], "relaxed_in": "r²SCAN+rVV10", "starting_structure": "a measured one from the Crystallography Open Database"}, "ground_state": {"method": "r²SCAN+rVV10", "program": "dft", "energy_above_hull_meV_per_atom": 0, "magnetic_order": "none"}, "notes_on_the_results": {"notes": ["The bands are r²SCAN's, corrected by a fit to HSE06's own levels at 34 k-points. Near the edges the fit misses a point that is left out of it by about 2 meV, on average.", "The bands have a gap of 6.29 eV, against a gap of 5.40 eV in r²SCAN with spin–orbit coupling.", "Within 0.3 eV of their top, the valence bands have maxima at Γ (one valley, shared by 2 bands), at Γ (one valley, 0.07 eV lower) and at Γ (one valley, shared by 2 bands, 0.17 eV lower).", "The highest power factor is sought among the dopings of 10¹⁷ to 10²¹ per cm³ that give the coefficient the carriers' own sign, and leave the Fermi level within 0.5 eV of the gap. At 600 and 900 K it is still rising at one of those limits."]}, "run_times": {"this_property": ["r²SCAN single point, 2 runs (10 atoms): 5 s (5×5×5 k-mesh) and 6 s (3×3×3 k-mesh) on 4 vCPUs (AMD EPYC).", "r²SCAN single point with band energies, 2 runs (10 atoms, 3×3×3 k-mesh): 5 s (bands at 2 k-points) and 7 s (bands at 20 k-points) on 4 vCPUs (AMD EPYC).", "r²SCAN+SOC single point with band energies, 3 runs (10 atoms, 3×3×3 k-mesh): from 11 s (bands at 3 k-points) to 22 s (bands at 10 k-points) on 4 vCPUs (AMD EPYC), summing to 48 s.", "r²SCAN+SOC single point with band energies (10 atoms, 3×3×3 k-mesh, bands at 43 k-points): 16 s on 16 vCPUs (AMD EPYC).", "Gaussian-process model of a hybrid's correction to the bands, 3 runs: 1 to 2 s each on 4 vCPUs, summing to 5 s.", "HSE06+SOC single point with band energies, 2 runs (10 atoms, 16 k-points, light settings): 35 s (bands at 3 k-points) and 1.8 min (bands at 28 k-points) on 16 vCPUs (AMD EPYC).", "BoltzTraP2, band interpolation and Boltzmann transport (10 atoms, 14 bands, 38 irreducible k-points): 5 s on 4 vCPUs (AMD EPYC).", "BoltzTraP2, band interpolation and search for valleys (10 atoms, 14 bands, 38 irreducible k-points): 2 s on 4 vCPUs (AMD EPYC).", "Together these used 48 vCPU-minutes."]}}